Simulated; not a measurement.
{"formula": "Cs3RbAu2Bi2", "space_group": "Pm", "property": "refractive index and optical absorption", "method": {"name": "r²SCAN+rVV10 by independent particles, moved to HSE06's gap, without excitons, local fields, phonons or spin–orbit coupling", "program": "dft", "known_error": "In our tests on 54 crystals with direct gaps over 1.2 eV, it missed the refractive index measured below the gap by 3% on average, while Abbe numbers were about a quarter too high, and absorption near the edge was often only half the measured."}, "notes": ["If p, d or f levels of Au and Bi form a band edge, spin–orbit coupling mixes them, which can brighten a weak or forbidden transition, though not one that parity forbids, and can shrink the spread between polarisations.", "The onsets share the error of HSE06's gap. In our tests on 150 semiconductors to which it gave 1 to 4 eV, HSE06 missed the measured gap by 0.3 eV on average, and was up to about 1 eV too narrow in ionic ones."], "caution": "Some of these results are doubtful; see the notes after them.", "values": {"refractive_index_at_long_wavelengths": 2.82, "electronic_permittivity": 7.96, "refractive_index_at_589_nm": 3.91, "refractive_index_at_589_nm_by_polarisation": {"at 25° from a": 2.78, "along b": 4.3, "at 46° from c": 4.45}, "birefringence_at_long_wavelengths": 0.559, "birefringence_at_589_nm": 1.674, "abbe_number": null, "onset_of_direct_absorption_at_1_per_μm_eV": 1.7, "onset_above_band_gap_eV": 0.31, "onset_of_direct_absorption_at_10_per_μm_eV": 2.02, "direct_absorption_at_589_nm_per_μm": 14, "efficiency_of_an_ideal_solar_cell_0.5_μm_thick_by_direct_absorption_percent": 23.4}, "structure": {"cell": {"a": 6.648, "b": 7.211, "c": 7.422, "beta": 110.99}, "sites": [["Cs", "1a", 0, 0, 0], ["Cs", "1a", 0.3528, 0, 0.6833], ["Cs", "1b", 0.0241, 0.5, 0.2719], ["Rb", "1b", 0.6793, 0.5, 0.5898], ["Au", "2c", 0.5082, 0.251, 0.1429], ["Bi", "1a", 0.7494, 0, 0.4089], ["Bi", "1b", 0.2841, 0.5, 0.865]], "relaxed_in": "r²SCAN+rVV10", "starting_structure": "a calculated one from the Open Quantum Materials Database"}, "ground_state": {"method": "r²SCAN+rVV10", "program": "dft", "energy_above_hull_meV_per_atom": 0, "magnetic_order": "none"}, "notes_on_the_results": {"notes": ["Every transition is moved up by 0.23 eV, which makes the least direct gap 1.39 eV, as in HSE06. That is also its band gap.", "The transition across r²SCAN+rVV10's least direct gap, at Γ, is weak: its Kane energy 2|p|²/m is 0.09 eV, as a mean over polarisations. The first transition at that point whose mean Kane energy is 1 eV or more lies 0.85 eV higher.", "Direct absorption that is under 1 per μm, but can still matter in a thick piece, begins at the least direct gap of 1.39 eV.", "Some polarisation reaches 1 per μm at 1.66 eV, and at 1.80 eV all of them do, a spread of 0.14 eV. The first polarisation lies at 11° from a and the last along b, 90° apart.", "Up to 8 eV, the mean ε₂, smoothed by 0.1 eV, has a peak of 16 at 2.6 eV.", "Light of 589 nm lies above the direct gap, so the index there is the real part of a complex one, which we haven't tested and which can change fast with the wavelength. The mean index rises by 0.0315 from 656 to 486 nm, for an Abbe number of 92.5, which doesn't count, since the crystal absorbs at or near those wavelengths.", "Sunlight (AM1.5G) offers 33.5 mA/cm² above the band gap of 1.39 eV, of which a film 500 nm thick on a mirror, with no reflection at its front, absorbs 23.5. With only the radiative loss of a perfect absorber with that gap, a film's efficiency would be 23.4%.", "The remaining notes are on the crystal's structure and ground state.", "The crystal's relaxation moved far from the starting structure.", "Spin–orbit coupling narrows the gap in r²SCAN+rVV10 little, if at all. In our tests on such compounds of Pb, Bi or Po, that gap was typically 20 to 30% narrower than HSE06's, which may itself be too wide."]}, "run_times": {"this_property": ["HSE06 single point with band energies (8 atoms, 48 k-points, bands at 5 k-points): 51 s on 16 vCPUs (Intel Xeon).", "r²SCAN+rVV10 single point with independent-particle optics (8 atoms, 48 k-points, 24-point k-mesh for the optics, 108 bands, k·p interpolation between the k-points): 2.3 min on 4 vCPUs (Intel Xeon).", "r²SCAN+rVV10 single point with independent-particle optics (8 atoms, 48 k-points, 1 k-point for the optics, 15 empty bands): 84 s on 4 vCPUs (Intel Xeon).", "Together these used 28 vCPU-minutes."]}}